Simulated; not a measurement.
{"formula": "Ti6Mo2Zn", "space_group": "C2/m", "property": "magnetic ground state among collinear orders", "method": {"name": "r²SCAN", "program": "dft", "known_error": "On metals with no moment on V to Ni or in an f shell in our tests, it told rightly whether a magnet has a net moment or is an antiferromagnet in 4 of 7, gave moments to 7 of 18 that have no magnetic order, and made weak magnets' moments several times too large. Its competing phases and elements may have used any of our builds. Put on one zero, their energies agreed within 0.13 meV per atom in nine of ten, but about one magnetic run in fifty ended in another state."}, "notes": ["The moments are spins alone, and a site's is that within a sphere whose radius is about 0.4 of its atom's shortest bond.", "A label such as Ti1 counts that element's sites, in the structure's order.", "r²SCAN can give a metal moments that are too large, or that the real one lacks, and can choose the wrong order."], "caution": "Some of these results are doubtful; see the notes after them.", "values": {"magnetic_order": "ferromagnetic", "kind_of_order_is_decided_in_this_method": true, "net_moment_μB_per_formula_unit": 3.34, "magnetisation_T": 0.26, "site_moments_μB": {"Ti1": 0.29, "Ti2": 0.87, "Ti3": 0.08}, "spin_polarisation_at_fermi_level_percent": -6, "list_of_orders": [{"order": "parallel spins", "energy_meV_per_magnetic_atom": 0}, {"order": "spins opposed in none of the Ti2–Ti2 pairs at 2.74 Å, half of the Ti1–Ti1 pairs at 4.35 Å, half of the Ti2–Ti2 pairs at 4.77 Å and none at 5.24 Å", "energy_meV_per_magnetic_atom": 14.0}, {"order": "spins opposed in none of the Ti2–Ti2 pairs at 2.74 Å, all of the Ti1–Ti1 pairs at 4.35 Å, all of the Ti2–Ti2 pairs at 4.77 Å and none at 5.24 Å", "energy_meV_per_magnetic_atom": 16.2}, {"order": "spins opposed in all of the Ti2–Ti2 pairs at 2.74 Å, all of the Ti1–Ti1 pairs at 4.35 Å, none of the Ti2–Ti2 pairs at 4.77 Å and none at 5.24 Å", "energy_meV_per_magnetic_atom": 61}]}, "structure": {"cell": {"a": 9.77, "b": 4.431, "c": 8.342, "beta": 125.5}, "sites": [["Ti", "4i", 0.0149, 0, 0.34], ["Ti", "4i", 0.3262, 0, 0.1148], ["Ti", "4i", 0.3236, 0, 0.7611], ["Mo", "4i", 0.3451, 0, 0.4505], ["Zn", "2a", 0, 0, 0]], "relaxed_in": "r²SCAN", "starting_structure": "a calculated one from the Alexandria database"}, "ground_state": {"method": "r²SCAN", "program": "dft", "energy_above_hull_meV_per_atom": 27}, "notes_on_the_results": {"notes": ["By their coarse meshes of k-points, the list's energies can be several meV off.", "The polarisation is averaged over about 0.1 eV, and is negative since it favours the minority spin.", "This is the lowest state found from 14 collinear starts. The list's distances and energies, per magnetic atom, are from rougher runs with fewer k-points, on the structure relaxed from parallel spins. With the two compared states relaxed and with the full k-points, the best other state of short period (spins opposed in none of the Ti2–Ti2 pairs at 2.74 Å, all of Ti1–Ti1 at 4.35 Å, all of Ti2–Ti2 at 4.77 Å and none at 5.24 Å) lies 13.5 meV per magnetic atom higher. An order that turns over less often, as with two layers up and two down, or unevenly, as with one spin in four, lies closer to parallel spins, at +11.2 meV per magnetic atom with the full k-points, but isn't counted as the best other state. The list leaves out further states, from +41 up. The atoms that count as magnetic here are 1/3 of the Ti."]}}